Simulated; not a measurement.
{"material": "amorphous Si₇₉B₂₁ oxynitride with 29% N", "nominal_atomic_percent": {"B": 7.91, "N": 18.08, "O": 44.26, "Si": 29.75}, "how_its_cells_were_made": "The learned potential PET-MAD-S 1.6 cooled 6 melts of about 100 atoms (starting temperature 3800 to 4500 K) at 110 to 120 K/ps, with its pressure corrected to DFT's, to 45% of their starting temperature, and then to 300 K in a few ps. VASP, in r²SCAN+rVV10 without spin, then relaxed each glass's atoms and volume at 0 K. Springs kept the hot anions from pairing. So fast a quench leaves more disorder than a real glass has, and the composition may really crystallise or unmix.", "caution": "Some of these results are doubtful; see the notes after them.", "cell": "Number 5 of 6. One cell's values scatter about the glass's.", "atoms_in_the_cell": {"B": 8, "N": 18, "O": 45, "Si": 30}, "structure": {"method": "A learned potential's quench, last relaxed in r²SCAN+rVV10 by our DFT code.", "cubic_cell_side_angstrom": 10.898, "positions_angstrom": {"B": [[2.72, 6.02, 2.15], [0.98, 9.93, 2.11], [5.36, 3.61, 2.67], [5.74, 9.94, 7.37], [3.29, 7.83, 0.26], [7.9, 8.62, 1.47], [10.48, 10.82, 4.13], [3.03, 5.48, 6.02]], "N": [[3.72, 1.43, 7.64], [4.26, 5.31, 5.75], [2.81, 6.59, 0.8], [5.31, 2.05, 9.76], [5.94, 4.81, 3.32], [10.74, 10.56, 2.72], [10.84, 7.37, 3.86], [2.9, 0.76, 1.99], [8.34, 4.55, 8.02], [10.39, 2.99, 9.27], [7.1, 4.9, 5.51], [9.71, 1.16, 4.4], [7.95, 7.78, 0.27], [1.7, 5.36, 6.35], [1.98, 9.17, 2.76], [4.81, 10.54, 2.94], [8.82, 5.92, 3.61], [2.27, 1.82, 10.17]], "O": [[6.53, 9.07, 6.7], [3.89, 8.8, 1.04], [8.26, 3.31, 3.43], [5.65, 3.34, 1.35], [1.39, 4.38, 10.53], [8.81, 8.32, 2.43], [2.54, 6.6, 3.35], [1.25, 10.26, 0.74], [0.09, 5.67, 8.45], [8.2, 9.39, 9.1], [1.73, 3.44, 8.09], [3.55, 0.77, 4.85], [10.67, 3.45, 6.07], [0.31, 1.64, 0.91], [4.01, 4.34, 10.44], [2.75, 4.64, 1.97], [8.48, 7.85, 5.56], [10.31, 6.55, 1.18], [2.15, 8.33, 5.23], [4.51, 9.43, 7.77], [7.04, 0.93, 3.41], [10.1, 6.05, 6.18], [10.3, 0.14, 9.25], [6.26, 3.01, 7.45], [0.01, 9.98, 5.13], [8.85, 1.5, 1.79], [9.39, 10.29, 0.48], [6.24, 0.25, 7.74], [5.95, 7.18, 4.82], [2.01, 2.41, 5.76], [9.06, 5.62, 10.03], [8.27, 2.61, 6.0], [0.64, 8.08, 7.13], [3.3, 8.06, 9.79], [10.31, 8.23, 9.97], [7.03, 6.9, 8.86], [3.78, 10.71, 9.95], [6.98, 9.61, 1.65], [4.65, 2.64, 3.35], [6.56, 4.53, 10.13], [1.93, 10.61, 6.65], [10.07, 1.21, 7.15], [8.01, 1.66, 8.92], [5.76, 8.96, 9.96], [7.01, 9.46, 4.22]], "Si": [[7.46, 3.8, 6.72], [9.73, 6.99, 2.62], [1.18, 9.32, 6.09], [10.07, 0.55, 1.4], [2.87, 1.07, 6.31], [0.51, 6.44, 7.05], [7.62, 4.71, 3.85], [9.53, 6.82, 4.93], [7.51, 5.41, 9.22], [8.44, 1.72, 3.32], [9.61, 1.51, 8.67], [5.39, 3.5, 10.66], [5.62, 5.58, 4.9], [4.28, 9.3, 9.37], [6.4, 1.71, 8.45], [3.99, 1.15, 3.33], [2.74, 4.93, 0.33], [6.46, 10.34, 3.02], [3.73, 1.32, 9.26], [9.85, 4.56, 8.81], [9.49, 7.09, 10.8], [3.44, 9.92, 2.11], [1.61, 7.87, 3.78], [1.24, 3.06, 9.58], [9.77, 2.09, 5.84], [9.6, 9.73, 9.88], [6.95, 8.34, 5.34], [7.16, 8.3, 9.73], [1.8, 0.97, 0.7], [1.33, 3.62, 6.54]]}}, "density": {"method": "The volume that VASP's r²SCAN+rVV10 gave after the learned potential's quench.", "known_error": "It was 4% from the measured density (root mean square) in 45 oxide glasses and dense films.", "g_per_cm3": 2.44}, "thermal_conductivity": {"method": "Calculated by the harmonic theory of Allen and Feldman, in r²SCAN+rVV10 without spin, by our plane-wave PAW DFT code. That relaxed the cell's atoms again at its volume, to 0.003 eV/Å, and found its force constants by perturbation theory, at 500 eV and Γ. They were interpolated to 4×4×4 wavevectors, with the long-ranged forces of the Born charges. A mode's diffusivity sums its couplings to the others by the heat flux, and we gave that sum's delta function a Gaussian's standard deviation of 1.7 meV, which is four spacings of the lower half of the modes. The modes have Bose–Einstein statistics, and the structure is frozen at every temperature. Anharmonicity, the long free paths of sound waves, any electrons' heat and a film's interfaces are left out.", "known_error": "It usually reads low, and it failed its check on films. For about 55 bulk oxide glasses at room temperature, it gave a median 0.8 of the measured value, and 0.65 to 1.1 for eight in ten. About a quarter of those were measured as diffusivities, which we multiplied by our own heat capacities. For 19 oxide and nitride films the median was 0.8 too, but that range was 0.5 to 1.6, and it predicted the changes between one laboratory's films no better than assuming none. In–Zn and In–Ga–Zn oxides read 0.45 to 0.75, and no oxide of Hf or Zr could be checked. Other temperatures are nearly unchecked, and the cold values can be much lower still, as Si₃N₄'s was at 100 K.", "at_300_k_w_per_m_k": 0.964, "along_x_y_and_z_at_300_k_w_per_m_k": [0.947, 1.1, 0.85], "by_temperature_w_per_m_k": {"100 K": 0.416, "150 K": 0.619, "200 K": 0.769, "250 K": 0.88, "300 K": 0.964, "400 K": 1.08, "500 K": 1.16, "600 K": 1.2}}, "dielectric_response": {"method": "Perturbation theory in r²SCAN+rVV10 by our DFT code, on a shifted 2×2×2 mesh, with the ions' part from the harmonic modes at Γ. One soft mode can dominate that part in a cell.", "known_error": "These weren't themselves checked against measurements. In 356 oxide cells both constants were a median 2% above those of a method in VASP, whose static constant erred by about 25% against measured oxides. That one was 1.6 to 1.8 times too high for five of nine films with much La or Zr, and only 0.4 to 0.6 of the four highest measured constants, those of Nb₂O₅, SrTa₂O₆, LaLuO₃ and a bismuth borate.", "electronic_dielectric_constant": 2.65, "static_dielectric_constant": 4.96, "mean_born_charges_e": {"B": 2.11, "N": -2.05, "O": -1.73, "Si": 3.26}}, "notes_on_the_results": {"caution": ["In this cell, as last relaxed in r²SCAN+rVV10 by our DFT code, boron has only two neighbours within 2 Å at 1 of 8 sites. The learned potential's fast quench often leaves such atoms, which a real glass needn't have. In r²SCAN+rVV10, cells with them typically have a harmonic mode at 1,800 to 2,100 cm⁻¹, which cells without them lack."]}, "run_times": ["r²SCAN+rVV10 relaxation, perturbation theory with a field and Allen–Feldman sums in our DFT code (101 atoms): 392 s on 16 vCPUs (AMD EPYC)."]}